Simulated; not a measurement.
{"formula": "Ba3Ga2Al4", "space_group": "P-6m2", "property": "orbital make-up of the electronic states", "method": {"name": "r²SCAN, with Löwdin's projections of the states", "program": "our DFT code", "known_error": "In our tests on 61 crystals, our DFT code and VASP agreed within 0.05 eV on a centre and 1 point on a share nine times in ten, but another choice of orbitals often changes a share by 10 to 60% of itself, and typically moves a centre by 0.1 eV, or by 0.3 for an early metal's d and 0.7 for a metal's p."}, "notes": ["Our DFT code projects the states on free atoms' orbitals, made orthogonal by Löwdin's method, and our own script averages over energy, so counts and shares are approximate.", "A shell's centre is the mean energy of the middle 80% of its filled states, over all its element's atoms, and its marks are the means around their 10% and 90% points. Its count includes its share of the bonds, so a formally empty shell has one too.", "Energies are from the Fermi level, and states are counted down to −17 eV. A shell may have gaps between its marks, so its centre is a mean and needn't be a level. Weight in a distant band can pull a mark far out, and the centre too.", "Densities of states are of both spins, and are converged to about 5%, except beside narrow peaks and in dips. Those at the Fermi level are averaged over about 0.1 eV, so beside a steep edge they take in its tail.", "The rest of the states lies in shells that aren't named, such as most elements' outer s, or in no orbital, as between the atoms. Most metals' empty p shells aren't projected on, so their neighbours' counts and shares take in part of that weight.", "The empty d shell of Ba is projected on for the shares, and not for the counts.", "The d shell of Ba is wide enough to take in part of the neighbours' states, so its weight at the Fermi level can be too high.", "These states are calculated without spin–orbit coupling, which would split Ba 5p."], "caution": "The crystal's structure or ground state is in some doubt; see the notes after the results.", "structure": {"cell": {"a": 4.53, "c": 30.896}, "sites": [["Ba", "2g", 0, 0, 0.0809], ["Ba", "2g", 0, 0, 0.2503], ["Ba", "2g", 0, 0, 0.4154], ["Ga", "1c", "1/3", "2/3", 0], ["Ga", "1e", "2/3", "1/3", 0], ["Ga", "2h", "1/3", "2/3", 0.3329], ["Al", "1d", "1/3", "2/3", 0.5], ["Al", "1f", "2/3", "1/3", 0.5], ["Al", "2h", "1/3", "2/3", 0.1657], ["Al", "2i", "2/3", "1/3", 0.1657], ["Al", "2i", "2/3", "1/3", 0.3329]], "relaxed_in": "r²SCAN", "starting_structure": "a calculated one from the Alexandria database"}, "values": {"filled_shells": {"Ba 5p": {"electrons_per_atom": 6.0, "centre_eV": -13.8, "lower_mark_eV": -14.0, "upper_mark_eV": -13.6}, "Ga 4s": {"electrons_per_atom": 1.2, "centre_eV": -6.23, "lower_mark_eV": -7.9, "upper_mark_eV": -3.0}, "Ga 4p": {"electrons_per_atom": 2.6, "centre_eV": -1.94, "lower_mark_eV": -6.4, "upper_mark_eV": -0.5}, "Al 3p": {"electrons_per_atom": 2.6, "centre_eV": -1.9, "lower_mark_eV": -6.1, "upper_mark_eV": -0.5}}, "states_at_the_fermi_level_per_eV_per_atom": 0.47, "mean_states_per_eV_per_atom_in_ranges_from_the_fermi_level": {"−1.5 to 0 eV": 0.69, "−0.3 to 0 eV": 0.26, "0 to 0.3 eV": 0.65, "0 to 1.5 eV": 0.44}, "shares_at_the_fermi_level_percent": {"Al 3p": 40, "Ba 5d": 30, "Ga 4p": 24, "the rest": 5}, "states_at_the_fermi_level_per_eV_per_atom_of_its_element": {"Ba 5d": 0.42, "Ga 4s": 0.005, "Ga 4p": 0.5, "Al 3p": 0.43}}, "ground_state": {"method": "r²SCAN", "program": "our DFT code", "energy_above_hull_meV_per_atom": 31, "magnetic_order": "ferrimagnetic", "kind_of_order_is_decided_in_this_method": false}, "notes_on_the_results": {"notes": ["Within 1.5 eV of the Fermi level the density of states, per eV and atom and averaged over about 0.1 eV, is highest (1.57) at −0.75 eV. It stays above half of that from −0.97 to −0.58 eV. Within 1.5 eV of the Fermi level it is lowest (0.21) at +1.35 eV.", "The remaining notes are on the crystal's structure and ground state.", "The magnetic order is undecided, since a rougher run with opposed spins, which are slight within the atomic spheres, ended near or below parallel spins and wasn't followed up. DFT often gives a metal weak moments that the real one lacks, so this one's may not be real."]}, "run_times": {"this_property": ["Our DFT code, r²SCAN single point with density of states, 2 runs (18 atoms, 243 k-points, 867-point k-mesh for the density of states, spin-polarised): 3.0 to 3.1 min each on 16 vCPUs (AMD EPYC).", "Of these, the runs added for the analysis of the shells (methods run: r²SCAN) used 50 vCPU-minutes.", "Of these, the runs added for the analysis of the Fermi level (methods run: r²SCAN) used 47 vCPU-minutes.", "A calculation may also rest on runs that weren't added for it."]}}